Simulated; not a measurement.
{"film": "amorphous Hf₂Si₂O₅N₂", "guest": "K", "charge": "+1", "method": "Plane-wave PAW DFT in our DFT code, at Γ, in fixed periodic cells with one added atom of the guest. Many starts were proposed by a learned potential, and r²SCAN found every structure here, with a cutoff of 330 eV, coarse grids and a held total spin. Energies are single points at those structures, with a free spin and the program's search for lower electronic states, in r²SCAN, r²SCAN+rVV10 and PBEsol at 570 eV, and in HSE06 and DD-PBE0 at 510 eV. (The cutoffs are smooth, and the program's warnings quote their upper ends, 10% higher.) Another method may prefer another site, spin or path than r²SCAN's. DD-PBE0 is PBE0 with 1/ε∞ of exact exchange, here 0.27. A full shell with a wide gap was tested for a magnetic state only in r²SCAN. There is no spin–orbit coupling, and no thermal or zero-point term. A cell's highest filled and lowest empty Kohn–Sham levels are given where they lie at the guest, shifted for its images, which can put them outside the gap.", "cells": "The film is modelled by 6 periodic cells, with no surface, which were chosen from 12 for a low energy, a wide gap and few dangling bonds. First the learned potential PET-MAD-S 1.6 quenched them from the melt at a median rate of about 70 K/ps, with springs to keep hot anions from pairing. r²SCAN, in an earlier build of our DFT code, then aged each by keeping whichever of over 100 local disturbances lowered it, and r²SCAN+rVV10 relaxed it to zero stress. This record uses 2 of them.", "check_against_measurements": "This film and charge haven't been checked. In the method's main check, which it missed, singly charged ions' barriers in SiO₂ and As₂Se₃ were about a quarter too low. Six looser comparisons were from 56% too low to 31% too high, and four disputed or doubtful measurements were missed by factors of 2 to 9.", "known_errors": "Cells' barriers scatter by a median 21% of their mean. A missed chain leaves a barrier too high, and a missed site too low. Searched twice as hard from another seed, 11 barriers under 2.8 eV moved by a mean of 7% (37% at worst). Higher ones are usually too high: 11 moved by a mean of 12% (39% at worst), mostly downwards. The RPA, at r²SCAN's structures, differed from 113 full shells' barriers by a mean of 4%, and VASP's r²SCAN from 14 barriers by 1%. In cells four times as large, 9 barriers at charge +1 moved by a mean of 1.4%, and 3 other saddles weren't found again. Real films have rarer and deeper traps, and other defects, than a few small cells do.", "film_alone": {"atoms_in_a_cell": {"Hf": 20, "N": 20, "O": 50, "Si": 20}, "density_g_per_cm3": 6.31, "r²SCAN_permittivity_at_Γ_as_a_median_of_three_cells": {"static": 11.9, "optical": 3.76}, "gap_at_Γ_eV": {"r²SCAN": 3.48, "r²SCAN+rVV10": 3.44, "PBEsol": 3.03, "HSE06": 4.38, "DD-PBE0": 5.3}}, "definitions": "A cell's barrier is the highest top on the lowest chain of hops found that takes the guest from its lowest site to a site at least 10 Å away, and counts from the lowest site. The search, in r²SCAN, pulled the guest from the low sites in many directions, ran elastic bands between some of them, converged the saddles that mattered, and relaxed to both sides of each. The other methods were run only at the first site and r²SCAN's one or two highest tops, so they can miss their own highest. It's that atom's own barrier, with no field and no other defect. The charge is the whole cell's, and the barrier has no correction for its images. The film's strain energy is that of its atoms as they stand, with the guest taken away, over the untouched film. Its lasting change compares the last site with the first, each emptied and relaxed. Two of the film's atoms count as bonded up to 0.33 Å over their covalent radii's sum, unless both are Si, Ge, B or P and they share two or more N, O or C neighbours. A bond is listed as broken or made only if their distance also changes by over 0.5 Å, and a metal's contacts with metals, Si or Ge aren't listed.", "this_charge's_mean_energy_over_the_stablest_at_mid-gap_eV": {"r²SCAN": 0.0, "HSE06": 0.0}, "mean_barrier_eV": {"r²SCAN": 3.38, "r²SCAN+rVV10": 3.34, "PBEsol": 2.91, "HSE06": 3.35, "DD-PBE0": 3.34}, "methods_spread_percent_of_r²SCAN's": 14, "methods_agree_on_the_cells'_order": true, "rates": {"about": "log₁₀ of the rate a second of such a move, from each method's mean barrier, with an assumed prefactor of 10¹³ a second, no field, and the film and the charge unchanged. An error of 0.2 eV is 1.5 powers of ten at 400 °C.", "100 °C": {"r²SCAN": -32.7, "r²SCAN+rVV10": -32.1, "PBEsol": -26.3, "HSE06": -32.2, "DD-PBE0": -32.1, "r²SCAN's_slowest_and_fastest_cells": [-42.1, -23.1]}, "400 °C": {"r²SCAN": -12.3, "r²SCAN+rVV10": -12.0, "PBEsol": -8.8, "HSE06": -12.1, "DD-PBE0": -12.0, "r²SCAN's_slowest_and_fastest_cells": [-17.5, -7.0]}}, "by_cell": {"cell 1": {"search": "4 paths that a learned potential proposed, 194 pulls and 20 bands met 50 sites and 25 converged saddles, in 7,314 force calls, of which the last 3,623 gained little or nothing.", "barrier_eV": {"r²SCAN": 2.67, "r²SCAN+rVV10": 2.65, "PBEsol": 2.33, "HSE06": 2.59, "DD-PBE0": 2.6, "RPA on r²SCAN's orbitals, at Γ only, with a screening cutoff of 400 eV": 2.61}, "r²SCAN": {"lowest_site": {"film's_bonds_changed": "none", "neighbours_Å": "O 2.44, O 2.49, O 2.58, N 2.67, O 2.70, O 2.78, O 2.95, O 3.26", "guest's_Bader_charge_e": 0.83, "cell's_moment_μB": 0, "film's_strain_energy_eV": 0.6, "atoms_within_3.6_Å_of_the_guest_xyz": "O 0.72 -0.39 2.30; O -2.27 0.09 -1.01; O -0.12 1.27 -2.24; N 2.22 -0.54 -1.37; O -0.30 -2.07 -1.71; O -1.34 -2.20 1.03; O 1.71 2.01 1.32; Si 1.96 0.64 2.17; Si -1.71 1.06 -2.24; O -1.93 0.19 2.62; Hf -0.81 -1.54 2.90; N 3.14 -0.15 1.26; Si 3.42 0.08 -0.39; Hf 1.93 0.94 -2.73; O -1.18 3.18 1.15"}, "highest_top": {"distance_from_the_lowest_site_Å": 3.1, "film's_bonds_changed_since_then": {"broken": {"Si–N": 1, "Si–O": 1}, "made": {"Hf–O": 1, "Si–N": 2, "Si–O": 1}}, "neighbours_Å": "O 2.37, O 2.41, O 2.45, N 2.53, O 2.70, Hf 2.78, O 2.95, O 2.96, O 3.16", "guest's_Bader_charge_e": 0.78, "cell's_moment_μB": 0, "film's_strain_energy_eV": 1.54, "atoms_within_3.6_Å_of_the_guest_xyz": "O -0.46 -2.29 -0.41; O -1.14 2.12 0.02; O 2.16 -1.03 0.51; N 1.51 1.97 -0.51; O -1.04 0.80 2.36; Hf -2.49 0.80 0.97; Si 0.25 2.90 0.23; O -1.98 -1.47 1.61; O -2.83 -0.26 -0.82; Si -0.91 -2.61 1.19; O 0.54 -1.56 -2.69; Hf 3.10 0.82 0.00; Hf 1.54 -2.58 -1.25; Hf -1.44 -1.75 -2.40; O 0.40 -2.52 2.18; Si 1.80 2.06 -2.20; N 0.62 1.41 -3.20"}, "hops": [{"top_eV": 2.43, "neighbours_at_the_top_Å": "O 2.39, O 2.48, O 2.59, N 2.63, O 2.68, O 2.77, O 3.08", "next_site_eV": 0.77, "neighbours_there_Å": "O 2.33, O 2.48, O 2.57, O 2.57, N 2.59, O 2.75", "guest_moves_Å": 0.2, "film's_largest_move_Å": 1.6, "lesser_sites_passed": 2}, {"top_eV": 2.67, "neighbours_at_the_top_Å": "O 2.37, O 2.41, O 2.45, N 2.53, O 2.70, Hf 2.78, O 2.95, O 2.96, O 3.16", "next_site_eV": 1.6, "neighbours_there_Å": "O 2.33, O 2.53, O 2.59, O 2.82, O 2.82, O 2.87, O 2.89, N 3.08, O 3.09, N 3.29", "guest_moves_Å": 4.9, "film's_largest_move_Å": 0.8}, {"top_eV": 2.56, "neighbours_at_the_top_Å": "O 2.25, O 2.52, N 2.56, Hf 2.69, N 2.78, O 2.92, O 2.95, N 3.18, O 3.25", "next_site_eV": 0.29, "neighbours_there_Å": "O 2.52, O 2.61, O 2.65, O 2.76, N 2.84, O 2.88, O 2.90, O 2.90", "guest_moves_Å": 4.9, "film's_largest_move_Å": 0.7}, {"top_eV": 2.04, "neighbours_at_the_top_Å": "O 2.48, O 2.65, O 2.69, O 2.77, O 2.87, N 2.89, O 2.97, O 2.99, N 3.15", "next_site_eV": 0.29, "neighbours_there_Å": "O 2.50, O 2.56, O 2.73, O 2.74, O 2.90, O 2.96, O 2.98, N 3.00, N 3.28", "guest_moves_Å": 0.3, "film's_largest_move_Å": 1.6}, {"top_eV": 1.01, "neighbours_at_the_top_Å": "O 2.59, O 2.62, O 2.70, O 2.72, O 2.73, O 2.80, O 2.82, O 3.02, N 3.06", "next_site_eV": 0.04, "neighbours_there_Å": "O 2.64, O 2.67, O 2.67, O 2.71, O 2.72, O 2.73, O 2.79, O 2.91, N 3.09", "guest_moves_Å": 0.5, "film's_largest_move_Å": 1.4}, {"top_eV": 1.51, "neighbours_at_the_top_Å": "O 2.52, O 2.61, O 2.74, O 2.76, O 2.77, O 2.77, O 2.78, O 2.83, Si 2.94, N 3.16", "next_site_eV": 1.05, "neighbours_there_Å": "O 2.35, O 2.44, O 2.55, O 2.66, N 2.75, O 2.83", "guest_moves_Å": 3.0, "film's_largest_move_Å": 3.0, "lesser_sites_passed": 3}], "film's_bonds_changed_at_the_end": {"broken": {"Hf–O": 8, "Hf–N": 2}, "made": {"Hf–O": 7, "Hf–N": 2}}, "lasting_change_in_the_film_eV": 1.6}}, "cell 2": {"search": "5 paths that a learned potential proposed, 978 pulls (34 of them drawing together atoms of the film that had lost a bond) and 17 bands met 145 sites and 61 converged saddles, in 31,632 force calls, of which the last 14,223 gained little or nothing.", "barrier_eV": {"r²SCAN": 4.08, "r²SCAN+rVV10": 4.02, "PBEsol": 3.49, "HSE06": 4.11, "DD-PBE0": 4.08}, "r²SCAN": {"lowest_site": {"film's_bonds_changed": {"broken": {"Hf–O": 1, "Si–O": 1}, "made": {"Hf–O": 2, "Si–O": 1}}, "neighbours_Å": "O 2.85, O 2.92, O 2.98, O 3.06, N 3.22", "guest's_Bader_charge_e": 0.9, "cell's_moment_μB": 0, "film's_strain_energy_eV": 0.24, "atoms_within_3.6_Å_of_the_guest_xyz": "O 2.46 1.21 -0.75; O 0.05 -2.03 2.11; O -1.01 -2.44 -1.38; O 0.68 1.66 -2.48; N -1.87 0.94 -2.45; N 1.33 -3.26 -0.06; O -2.42 -1.97 1.64; Si -0.45 0.99 -3.39"}, "highest_top": {"distance_from_the_lowest_site_Å": 9.2, "film's_bonds_changed_since_then": {"broken": {"Hf–O": 6, "Si–N": 1, "Si–O": 2}, "made": {"Hf–O": 5, "Si–N": 1, "Si–O": 2}}, "neighbours_Å": "O 2.43, O 2.43, O 2.43, N 2.51, O 2.52, O 2.62, Hf 2.77, O 3.00", "guest's_Bader_charge_e": 0.76, "cell's_moment_μB": 0, "film's_strain_energy_eV": 1.55, "atoms_within_3.6_Å_of_the_guest_xyz": "O 1.83 1.57 -0.27; O -2.01 -0.99 0.94; O 1.78 -1.03 -1.31; N -0.82 -2.06 -1.19; O -0.10 0.34 2.50; O -1.07 2.10 1.14; Hf 0.99 1.98 1.68; Si 0.47 -1.66 -2.21; Hf -2.59 -0.77 -0.99; Si 2.62 0.41 -1.14; O -1.78 1.16 -2.12; Hf -2.35 0.58 1.95; O 0.76 -3.15 0.84; Si -0.58 -3.36 -0.03; N 0.25 -0.50 -3.44"}, "hops": [{"top_eV": 0.64, "neighbours_at_the_top_Å": "O 2.91, O 2.91, O 3.00, O 3.03, O 3.14, N 3.17", "next_site_eV": 0.07, "neighbours_there_Å": "O 2.81, O 2.93, O 2.94, O 3.15, N 3.25, N 3.34, Hf 4.28", "guest_moves_Å": 0.1, "film's_largest_move_Å": 1.8}, {"top_eV": 3.12, "neighbours_at_the_top_Å": "O 2.37, O 2.40, O 2.41, O 2.44, N 2.64, Hf 2.86", "next_site_eV": 0.98, "neighbours_there_Å": "O 2.54, O 2.54, O 2.66, O 2.83, O 3.04, N 3.10, O 3.14, Hf 3.17, O 3.27, N 3.27, Hf 3.40", "guest_moves_Å": 5.3, "film's_largest_move_Å": 0.2}, {"top_eV": 2.65, "neighbours_at_the_top_Å": "O 2.52, O 2.60, O 2.64, O 2.69, O 2.87, O 3.05, O 3.08, N 3.11, Hf 3.16, N 3.20", "next_site_eV": 1.78, "neighbours_there_Å": "O 2.47, O 2.55, O 2.57, O 2.71, O 2.89, O 2.94, O 3.06, Hf 3.07, N 3.24, N 3.30, Hf 3.50", "guest_moves_Å": 0.3, "film's_largest_move_Å": 1.5, "lesser_sites_passed": 2}, {"top_eV": 3.07, "neighbours_at_the_top_Å": "O 2.33, O 2.35, O 2.39, O 2.53, O 2.77, O 3.09, O 3.21, O 3.27, O 3.29", "next_site_eV": 2.63, "neighbours_there_Å": "O 2.37, O 2.40, O 2.42, O 2.62, O 2.63, O 2.66, N 2.87, O 3.00", "guest_moves_Å": 2.8, "film's_largest_move_Å": 0.7}, {"top_eV": 3.29, "neighbours_at_the_top_Å": "O 2.27, O 2.42, O 2.44, O 2.72, O 2.75, O 2.79, Hf 2.86, N 2.96, O 3.20", "next_site_eV": 3.0, "neighbours_there_Å": "O 2.42, O 2.44, O 2.49, O 2.51, N 2.56, O 2.70, O 2.75, Hf 2.90, N 3.17", "guest_moves_Å": 2.7, "film's_largest_move_Å": 0.6, "lesser_sites_passed": 2}, {"top_eV": 4.08, "neighbours_at_the_top_Å": "O 2.43, O 2.43, O 2.43, N 2.51, O 2.52, O 2.62, Hf 2.77, O 3.00", "next_site_eV": 2.2, "neighbours_there_Å": "O 2.40, O 2.41, O 2.59, N 2.81, N 2.81, O 3.09, O 3.16, N 3.18, Hf 3.37", "guest_moves_Å": 3.1, "film's_largest_move_Å": 1.0}], "film's_bonds_changed_at_the_end": {"broken": {"Hf–O": 6, "Hf–N": 1, "Si–N": 1, "Si–O": 2}, "made": {"Hf–O": 6, "Si–N": 1, "Si–O": 2}}, "lasting_change_in_the_film_eV": 0.87}}}, "doubts": ["Some of these results are doubtful; see the notes after them."], "notes_on_the_results": {"doubts": ["In cell 1 the guest leaves the film damaged, so a lower way probably exists, which may be a collective one.", "In cell 2 the guest leaves the film damaged, so a lower way probably exists, which may be a collective one."]}, "run_times": ["further relaxations at one charge, in r²SCAN at the searches' cutoff, in our DFT code, 2 runs (111 atoms): 65 to 75 s each on one H100.", "a stretch of the search for hops, in r²SCAN at the searches' cutoff, in our DFT code, 5 runs (111 atoms): 403 to 2,891 s each on one H100.", "searches for saddles and their ends with a learned potential, and not DFT, 4 runs (111 atoms): 208 to 550 s each on one shared H100.", "saddles from proposed paths, in r²SCAN at the searches' cutoff, in our DFT code, 2 runs (111 atoms): 90 to 149 s each on one H100.", "single points in r²SCAN, with the search for lower states, in our DFT code, 8 runs (110 to 111 atoms): 231 to 870 s each on 8 vCPUs (AMD EPYC 9755).", "single points in r²SCAN, then r²SCAN+rVV10, then PBEsol, with the search for lower states, in our DFT code, 5 runs (111 atoms): 198 to 273 s each on 8 vCPUs (AMD EPYC 9755).", "single points in HSE06, then DD-PBE0, with the search for lower states, in our DFT code, 5 runs (111 atoms): 17 to 29 s each on one H100.", "relaxations of the film with the guest taken out, in r²SCAN at the searches' cutoff, in our DFT code, 2 runs (110 atoms): 337 to 517 s each on 4 vCPUs (AMD EPYC 9755).", "single point with r²SCAN, then the RPA, in our DFT code, 3 runs (111 atoms): 40 to 47 s each on one H100."]}